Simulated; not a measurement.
{"material": "amorphous SiO₂/largely crystalline HfO₂ with an oxide layer of Mg, at 10.9×10¹⁴ cations/cm²", "family": "thinner and thicker dipole layers between amorphous silica and largely crystalline hafnia", "design": {"dopant": "Mg", "codopant": null, "share": 50, "cations": 12}, "added_cations_1e14_per_cm2": {"Mg": 10.88}, "method": "Learned potentials made this structure. NEP89 quenched the two films, and PET-MAD relaxed them, and then, with every mass set to 25 u, melted the middle of the stack at 5000 K, held it at 3200 K for 4.5 ps, cooled it to 1400 K in 9 ps and then to 100 K, and relaxed it. r²SCAN at 500 eV (PAW, Γ point, dipole correction) then relaxed it for up to 12 steps, towards 0.12 eV/Å. Atoms tagged 0 stayed where the potentials put them, and those tagged 2 moved as one body. The undoped stacks' and crystalline oxides' values were calculated beforehand in the DFT code, with the same PAW files. A threshold shift is the vacuum step of a blank, which is the same stack with a layer of HfO₂, less this stack's. The blank's layer has as many cations as this one. What HSE06 adds to the blank is taken from a blank with eight. No cell was tested for whether bonds still join the silica to the hafnia.", "check_against_measurements": "At this dose the method failed its check. With La, Al and Y, mean shifts from the blank were 0.37 V off, where predicting no shift gives 0.29, though the three came out in the measured order. From the stack with no layer, which wasn't the check's zero, they were 0.20 V off. The measured values were interpolated or scaled from other doses, and the other elements and quantities are unchecked at this one. Measured with Mg alone, in other stacks: −0.2 V (Ritzenthaler et al., ICICDT 2015) and −0.5 V (Sato et al., VLSI Symposium 2008), both at unknown doses.", "limits": "There is no silicon channel, gate metal or fixed charge, and the layer was put at the interface by hand. The potentials have no explicit long-range electrostatics. PET-MAD's energies favour large dipoles more than r²SCAN's do, so it probably exaggerates differences between layers. The slab's free faces can set its gap. The melt's height is fixed by an assumed volume for each oxide, which the added thickness mostly repeats.", "note": "This is one small glass. Its step scatters from glass to glass by 0.6 to 1.2 V, depending on the layer, so only the mean of many is a prediction. A state's shares are as the DFT code divides it among the atoms, and another division would give other shares.", "zero_of_the_shifts": "The blank only adds HfO₂ to HfO₂, which should shift nothing, yet its vacuum step lies 0.41 ± 0.05 V from that of the stack with no layer, for an unknown cause. So the zero of these shifts is unsure by about that much, and those from the blank were mostly more negative than the measured ones.", "threshold_shift_of_all_cells_V": {"mean": -0.498, "standard_error": 0.091, "cells": 128, "mean_from_the_stack_with_no_layer": -0.088}, "r2SCAN": {"vacuum_step_hafnia_less_silica_eV": -1.338, "slab_gap_eV": 4.145, "highest_filled_state_shares": {"O": 0.95, "Si": 0.0, "Hf": 0.03, "Mg": 0.02}, "lowest_empty_state_shares": {"O": 0.39, "Si": 0.0, "Hf": 0.61, "Mg": 0.0}, "threshold_shift_V": -0.941, "largest_force_left_eV_per_angstrom": 0.108, "dopants": {"Mg": {"effective_coordination_number": 4.14, "oxygen_bond_angstrom": 2.023, "share_of_its_oxygens_on_Si": 0.42, "share_of_its_oxygens_on_Hf": 0.61}}, "Si_O_Si_bridges": 42, "oxygens_on_one_Si": 12, "O_O_bonds": 0}, "structure_from_the_learned_potentials": {"cell_angstrom": [10.5, 10.5, 29.0], "elements": "O O O Si O O Si O O Si Si Si O O Si Si O Si O Si O Si Si Si O O Si O Si O O O Si Si O O Si O O Si O O Si O O O O O O O O O O Si O Si Si O O Si O O O O O O O O Si O O O O Hf Hf O O O O O O O O Hf Hf O O Hf O O O Hf O O O O Hf Hf O O O O Hf O Hf O O O Hf O Hf Hf O O O O O Hf Hf Hf O O O Hf Hf O O Hf O Hf O O O Hf O Hf O O O O Hf O Hf O Mg O O O O O O Mg O Mg Mg Mg O Mg O Mg Mg O Mg O Mg Mg Mg O", "tags": "011011110011110001000010000011011101011110111101000011001110011110001010212112212221211212111111112222111222212212111221122122111222221121122211111111111111111111111111", "positions_angstrom": [[9.99, 1.163, 5.42], [6.522, 1.529, 10.606], [1.407, 8.362, 13.974], [6.334, 0.602, 7.21], [10.392, 8.308, 9.36], [8.92, 5.541, 11.942], [6.839, 2.889, 11.419], [0.943, 9.014, 11.557], [8.33, 4.993, 7.912], [7.31, 4.896, 9.177], [0.05, 1.528, 9.239], [3.662, 7.646, 9.313], [7.83, 9.808, 10.945], [3.192, 2.162, 15.846], [10.016, 8.405, 7.801], [2.273, 7.023, 7.03], [2.165, 5.665, 6.132], [7.784, 6.634, 11.603], [5.89, 4.426, 8.496], [10.462, 2.546, 6.209], [2.137, 4.033, 8.201], [7.879, 7.685, 5.987], [3.413, 1.703, 14.255], [8.198, 4.75, 6.296], [9.816, 9.944, 7.3], [5.176, 10.099, 6.658], [4.969, 8.501, 6.88], [7.59, 0.715, 6.191], [3.917, 3.926, 12.048], [7.387, 6.332, 10.023], [8.616, 7.689, 7.424], [3.663, 8.846, 15.49], [10.413, 4.793, 12.043], [8.219, 9.64, 12.525], [2.608, 6.528, 8.555], [7.666, 3.798, 10.329], [9.007, 10.452, 5.975], [10.342, 3.338, 12.634], [3.071, 3.892, 10.682], [7.615, 0.545, 9.958], [2.164, 0.715, 14.058], [3.49, 7.952, 6.435], [4.684, 6.764, 12.214], [8.591, 7.962, 12.342], [9.037, 1.307, 9.766], [5.445, 3.63, 11.688], [8.546, 9.016, 5.223], [0.939, 2.547, 10.092], [6.987, 0.029, 8.575], [0.841, 7.789, 7.079], [8.214, 6.169, 5.453], [1.482, 3.083, 5.848], [4.256, 7.081, 10.692], [2.821, 7.839, 14.483], [6.249, 7.796, 6.142], [5.566, 3.624, 7.097], [1.707, 3.936, 9.802], [6.315, 6.701, 12.34], [0.901, 0.178, 9.386], [2.477, 4.132, 6.616], [10.492, 2.224, 7.792], [7.49, 2.518, 12.852], [2.638, 8.868, 9.558], [3.945, 5.418, 12.673], [3.39, 2.966, 13.231], [5.664, 2.043, 7.41], [4.088, 3.887, 6.469], [4.992, 8.235, 8.469], [1.108, 9.212, 9.998], [6.736, 4.058, 6.049], [0.678, 4.99, 10.557], [9.41, 3.754, 5.866], [3.559, 0.414, 21.763], [8.934, 0.255, 19.654], [2.146, 5.67, 22.248], [0.299, 3.322, 19.136], [5.384, 3.484, 18.708], [8.767, 2.172, 23.728], [8.769, 9.168, 23.729], [4.851, 5.744, 19.88], [1.031, 0.421, 21.963], [6.282, 3.922, 21.963], [0.709, 9.171, 23.775], [8.283, 7.446, 16.097], [10.063, 0.42, 23.355], [10.201, 9.147, 19.932], [0.579, 3.696, 16.396], [2.147, 9.17, 22.248], [9.329, 5.795, 15.608], [8.768, 5.672, 23.73], [8.863, 9.104, 15.232], [9.039, 4.094, 19.636], [2.508, 0.364, 17.986], [2.729, 6.416, 15.24], [10.053, 5.854, 19.221], [4.996, 7.478, 18.065], [3.622, 7.471, 19.601], [6.703, 2.061, 18.006], [8.81, 7.415, 21.771], [3.517, 9.168, 23.721], [8.811, 0.416, 21.772], [0.708, 2.171, 23.776], [1.017, 9.234, 18.31], [4.765, 9.096, 19.999], [6.182, 5.64, 18.396], [6.283, 0.423, 21.963], [3.558, 3.918, 21.765], [1.03, 3.92, 21.96], [4.81, 7.42, 23.35], [2.375, 5.619, 20.142], [7.399, 9.171, 22.256], [2.145, 2.171, 22.248], [7.621, 9.18, 20.046], [5.956, 2.171, 23.776], [7.528, 7.173, 18.02], [5.368, 0.669, 18.594], [8.98, 1.803, 15.36], [4.81, 0.419, 23.348], [10.063, 3.92, 23.354], [1.396, 2.477, 17.75], [2.775, 2.174, 20.033], [1.032, 7.42, 21.962], [6.284, 7.422, 21.965], [3.699, 4.034, 19.73], [4.81, 3.92, 23.349], [5.957, 5.67, 23.777], [6.4, 7.774, 15.453], [9.418, 0.094, 16.351], [7.644, 5.643, 20.11], [7.397, 2.172, 22.255], [3.516, 2.168, 23.718], [3.517, 5.672, 23.72], [0.71, 5.669, 23.775], [10.063, 7.42, 23.354], [2.298, 9.238, 20.074], [8.942, 7.494, 19.511], [3.56, 7.416, 21.763], [7.958, 2.129, 19.965], [2.037, 7.472, 18.196], [8.808, 3.919, 21.772], [7.398, 5.671, 22.257], [5.957, 9.173, 23.776], [3.698, 0.289, 19.65], [9.544, 0.022, 12.91], [4.483, 3.492, 16.59], [6.993, 10.064, 13.469], [0.683, 5.774, 13.096], [10.368, 0.809, 18.297], [5.352, 5.22, 16.664], [7.872, 0.262, 17.822], [4.768, 0.815, 14.184], [9.108, 3.837, 16.174], [4.096, 7.878, 13.276], [9.314, 1.968, 13.358], [0.876, 5.401, 15.04], [2.661, 0.005, 15.982], [8.0, 3.897, 17.894], [1.319, 5.567, 18.482], [6.182, 2.344, 16.164], [4.67, 6.993, 16.18], [0.17, 7.566, 12.642], [0.815, 10.01, 16.323], [5.433, 9.223, 14.343], [9.678, 8.346, 17.664], [0.968, 10.109, 13.154], [6.605, 1.494, 14.36], [6.164, 9.156, 18.645], [2.746, 4.024, 17.942]]}, "structure_after_r2SCAN": {"cell_angstrom": [10.5, 10.5, 29.0], "elements": "O O O Si O O Si O O Si Si Si O O Si Si O Si O Si O Si Si Si O O Si O Si O O O Si Si O O Si O O Si O O Si O O O O O O O O O O Si O Si Si O O Si O O O O O O O O Si O O O O Hf Hf O O O O O O O O Hf Hf O O Hf O O O Hf O O O O Hf Hf O O O O Hf O Hf O O O Hf O Hf Hf O O O O O Hf Hf Hf O O O Hf Hf O O Hf O Hf O O O Hf O Hf O O O O Hf O Hf O Mg O O O O O O Mg O Mg Mg Mg O Mg O Mg Mg O Mg O Mg Mg Mg O", "tags": "011011110011110001000010000011011101011110111101000011001110011110001010212112212221211212111111112222111222212212111221122122111222221121122211111111111111111111111111", "positions_angstrom": [[9.99, 1.163, 5.42], [6.552, 1.516, 10.587], [1.431, 8.378, 13.945], [6.334, 0.602, 7.21], [10.394, 8.31, 9.359], [8.914, 5.56, 11.94], [6.857, 2.909, 11.338], [0.97, 9.034, 11.534], [8.33, 4.993, 7.912], [7.31, 4.896, 9.177], [0.079, 1.517, 9.23], [3.667, 7.636, 9.3], [7.846, 9.773, 10.898], [3.22, 2.218, 15.7], [10.016, 8.405, 7.801], [2.273, 7.023, 7.03], [2.165, 5.665, 6.132], [7.807, 6.669, 11.574], [5.89, 4.426, 8.496], [10.462, 2.546, 6.209], [2.137, 4.033, 8.201], [7.879, 7.685, 5.987], [3.489, 1.718, 14.132], [8.198, 4.75, 6.296], [9.816, 9.944, 7.3], [5.176, 10.099, 6.658], [4.969, 8.501, 6.88], [7.59, 0.715, 6.191], [3.972, 3.975, 11.954], [7.388, 6.331, 10.009], [8.616, 7.689, 7.424], [3.715, 8.829, 15.397], [10.418, 4.837, 11.952], [8.272, 9.66, 12.475], [2.608, 6.528, 8.555], [7.74, 3.779, 10.271], [9.007, 10.452, 5.975], [10.382, 3.416, 12.624], [3.022, 4.01, 10.672], [7.644, 0.531, 9.941], [2.263, 0.728, 13.892], [3.49, 7.952, 6.435], [4.724, 6.781, 12.169], [8.635, 7.984, 12.303], [9.07, 1.288, 9.769], [5.466, 3.687, 11.474], [8.546, 9.016, 5.223], [0.985, 2.516, 10.094], [6.987, 0.029, 8.575], [0.841, 7.789, 7.079], [8.214, 6.169, 5.453], [1.482, 3.083, 5.848], [4.276, 7.035, 10.649], [2.851, 7.833, 14.4], [6.249, 7.796, 6.142], [5.566, 3.624, 7.097], [1.677, 3.942, 9.774], [6.348, 6.77, 12.311], [0.934, 0.166, 9.332], [2.477, 4.132, 6.616], [10.492, 2.224, 7.792], [7.496, 2.59, 12.777], [2.656, 8.862, 9.55], [4.058, 5.417, 12.674], [3.523, 2.96, 13.109], [5.664, 2.043, 7.41], [4.088, 3.887, 6.469], [4.992, 8.235, 8.469], [1.126, 9.212, 9.975], [6.736, 4.058, 6.049], [0.574, 4.975, 10.421], [9.41, 3.754, 5.866], [3.674, 0.493, 21.517], [9.016, 0.33, 19.415], [2.262, 5.75, 22.002], [0.39, 3.461, 18.793], [5.464, 3.554, 18.498], [8.883, 2.251, 23.481], [8.884, 9.247, 23.483], [4.927, 5.806, 19.645], [1.147, 0.5, 21.716], [6.398, 4.001, 21.717], [0.825, 9.251, 23.528], [8.379, 7.491, 15.866], [10.178, 0.499, 23.109], [10.288, 9.224, 19.694], [0.632, 3.668, 16.056], [2.263, 9.25, 22.002], [9.409, 5.836, 15.385], [8.884, 5.751, 23.484], [9.005, 9.115, 14.958], [9.142, 4.177, 19.383], [2.579, 0.413, 17.766], [2.785, 6.389, 15.109], [10.139, 5.957, 18.982], [5.115, 7.537, 17.86], [3.722, 7.543, 19.36], [6.782, 2.144, 17.791], [8.926, 7.494, 21.524], [3.633, 9.248, 23.475], [8.926, 0.495, 21.526], [0.824, 2.251, 23.53], [1.104, 9.31, 18.09], [4.847, 9.181, 19.751], [6.283, 5.696, 18.182], [6.399, 0.502, 21.716], [3.673, 3.997, 21.519], [1.145, 4.0, 21.714], [4.926, 7.5, 23.104], [2.458, 5.694, 19.896], [7.514, 9.251, 22.009], [2.261, 2.251, 22.001], [7.703, 9.253, 19.806], [6.072, 2.25, 23.53], [7.646, 7.204, 17.777], [5.431, 0.77, 18.367], [8.956, 1.816, 15.195], [4.926, 0.499, 23.102], [10.178, 3.999, 23.108], [1.474, 2.525, 17.428], [2.851, 2.251, 19.808], [1.148, 7.499, 21.716], [6.399, 7.501, 21.718], [3.764, 4.103, 19.481], [4.926, 4.0, 23.103], [6.073, 5.75, 23.531], [6.493, 7.871, 15.281], [9.461, 0.108, 16.145], [7.741, 5.716, 19.874], [7.513, 2.251, 22.008], [3.631, 2.248, 23.472], [3.633, 5.751, 23.473], [0.826, 5.749, 23.528], [10.178, 7.499, 23.108], [2.383, 9.318, 19.839], [9.023, 7.576, 19.276], [3.675, 7.496, 21.517], [8.057, 2.211, 19.724], [2.117, 7.552, 17.964], [8.923, 3.998, 21.526], [7.513, 5.751, 22.01], [6.073, 9.252, 23.53], [3.774, 0.371, 19.416], [9.584, 0.089, 12.772], [4.542, 3.586, 16.384], [7.041, 10.123, 13.39], [0.779, 5.824, 12.913], [10.425, 0.904, 18.061], [5.472, 5.281, 16.443], [7.915, 0.311, 17.598], [4.83, 0.805, 14.146], [9.147, 3.872, 15.911], [4.101, 7.91, 13.18], [9.328, 2.01, 13.218], [0.97, 5.339, 14.822], [2.758, 0.014, 15.8], [8.079, 3.979, 17.662], [1.399, 5.634, 18.254], [6.217, 2.448, 15.977], [4.79, 7.044, 15.993], [0.184, 7.607, 12.621], [0.879, 10.146, 16.095], [5.461, 9.286, 14.21], [9.728, 8.48, 17.417], [0.988, 10.128, 13.122], [6.676, 1.52, 14.265], [6.249, 9.26, 18.402], [2.818, 4.09, 17.681]]}, "run_times": ["melt and quench of 2 cells with the learned potential PET-MAD, 64 runs (168 atoms): 2,048 to 5,435 s each on 4 vCPUs (AMD EPYC, Intel Xeon).", "r²SCAN relaxation, 128 runs (168 atoms): 111 to 1,016 s each on 16 vCPUs (AMD EPYC, Intel Xeon).", "HSE06 single point, 4 runs (168 atoms): 385 to 671 s each on 16 vCPUs (AMD EPYC, Intel Xeon)."]}